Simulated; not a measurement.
{"formula": "Co4AuAl5", "space_group": "P4/mmm", "property": "plasma frequency and Fermi velocity", "method": {"name": "r²SCAN", "program": "The DFT code and BoltzTraP2 26.3.1", "known_error": "In our tests on 28 metals, its plasma frequencies missed the measured ones by 13% in the median and were mostly too high, most of all in the magnets Fe and FeSn, at 1.7 and 2.6 times the measured."}, "notes": ["BoltzTraP2 interpolated the bands from 14490 irreducible k-points. The sums over the Fermi surface are at 300 K, without spin–orbit coupling, averaged over magnetic domains. The plasma frequency is Drude's, unscreened. All electrons are taken to have one mean free path λ, which isn't calculated. Correlations that make electrons heavier are left out.", "These are the figures of the magnetic order that is given, and can change much with that order.", "The remaining notes are on the crystal's structure and ground state.", "r²SCAN puts the magnetic metals Cr, Fe and Co too low in energy beside many of their compounds, so one that has been made can seem unstable, most of all where that element is among its competing phases.", "r²SCAN can give a metal moments that are too large, or that the real one lacks, and can choose the wrong order."], "caution": "The crystal's structure or ground state is in some doubt; see the notes after the results.", "values": {"plasma_frequency_eV": 3.73, "rms_fermi_velocity_1e5_m_per_s": 5.25, "resistivity_times_mean_free_path_1e-16_ohm_m2": 19.8, "lowest_plasma_frequency_eV": 3.32, "highest_plasma_frequency_eV": 3.91, "resistivity_times_mean_free_path_along_best_axis_1e-16_ohm_m2": 17.8, "resistivity_times_mean_free_path_along_worst_axis_1e-16_ohm_m2": 25.7}, "structure": {"cell": {"a": 2.851, "c": 15.186}, "sites": [["Co", "2g", 0, 0, 0.2186], ["Co", "2g", 0, 0, 0.407], ["Au", "1a", 0, 0, 0], ["Al", "1d", 0.5, 0.5, 0.5], ["Al", "2h", 0.5, 0.5, 0.1281], ["Al", "2h", 0.5, 0.5, 0.3142]], "relaxed_in": "r²SCAN", "starting_structure": "a calculated one from the Alexandria database"}, "ground_state": {"method": "r²SCAN", "program": "dft", "energy_above_hull_meV_per_atom": 36, "magnetic_order": "antiferromagnetic"}, "notes_on_the_results": {"notes": ["The plasma frequency is 3.91 eV in the ab plane and 3.32 along c, with a root mean square of 3.73. On their own k-mesh, these sums have 0.24 states per eV and atom at the Fermi level.", "The resistivity times λ is 17.8 × 10⁻¹⁶ Ω m² in the ab plane and 25.7 along c, with a harmonic mean of 19.8.", "The remaining notes are on the crystal's structure and ground state.", "In its magnetic order, a distortion strains the crystal by up to 1.0%, which is averaged out in the structure that is given."]}, "run_times": {"this_property": ["r²SCAN single point with band energies, 72 runs (20 atoms, 360 k-points, spin-polarised): from 45 s (bands at 67 k-points) to 1.9 min (bands at 320 k-points) on 16 vCPUs (AMD EPYC), summing to 88 min.", "BoltzTraP2, band interpolation and Boltzmann transport, 5 runs (20 atoms, 18 bands): from 6 s (67 irreducible k-points) to 50 s (2,608 irreducible k-points) on 4 vCPUs (AMD EPYC), summing to 82 s.", "BoltzTraP2, band interpolation and Boltzmann transport, 2 runs (20 atoms, 18 bands): 6.4 min (7,447 irreducible k-points) and 12 min (14,490 irreducible k-points) on 32 vCPUs.", "Together these used 34 vCPU-hours."]}}